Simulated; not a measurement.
{"property": "formation energy and charge levels of a defect in a 2D semiconductor or insulator", "host": "monolayer h-BN (honeycomb)", "formula": "BN", "defect": "Cl on a site of N", "symbol": "Cl_N", "series": ["Atoms on a site of N, in monolayer h-BN, with what is put in changing", "Monolayers with Cl on the site of an anion, with the host changing"], "method": "Plane-wave PAW DFT in our DFT code, on a free-standing monolayer that repeats only in its plane, with no symmetry and no vibrations. r²SCAN+rVV10 made 75 rough relaxations in a cell of 50 sites at one k-point, from different sites, remade bonds, random moves and net spins, and from the lowest neutral shapes among 120 relaxations in the learned potential PET-MAD and in another. r²SCAN+rVV10 relaxed the lowest few at each charge in the main cell of 162 sites at Γ, and HSE06, which has no dispersion here, relaxed the lowest few of those, and each charge's shape at the next. r²SCAN+rVV10 also tried HSE06's lowest. rev-vdW-DF2 relaxed only r²SCAN+rVV10's lowest, or failing that HSE06's. Each of these three functionals has its own lattice, which is held. Forces were brought under 0.025 eV/Å. The charges from −2 to +2 were tried. The screened hybrid is a single point on HSE06's structure. It is r²SCAN with a share of exact exchange that follows the sheet's calculated screening, from 18% at short range to 100% at long range. Spin–orbit coupling is only in the values that name it, which are single points with any moment along the normal. Each listed charge's lowest state in the main cell was tested by our DFT code's search for lower electronic states. A charged cell is corrected to a lone defect by our own form of the dielectric-slab correction (after Komsa and others, Phys. Rev. X 4, 031044), with r²SCAN+rVV10's static polarisabilities and the far atoms' potentials. The large cell has 288 sites.", "lab_check_and_known_error": "This kind missed its lab check for levels, sites and ionisation energies, and passed it for the type of doping. The levels were measured by tunnelling in Mo and W dichalcogenides on substrates, while these sheets are free, and are themselves uncertain by 0.1 to 0.35 eV. With spin–orbit shifts added, HSE06's one-electron levels missed 21 measured depths by 0.30 eV on average (14% of the gap, against a mark of 10%), mostly by being shallower, and ordered 87% of clearly different pairs rightly. Its charge transition levels missed 12 by 0.29 eV (15%), the screened hybrid's by 0.27 (14%), and both ordered only 55% rightly. HSE06 had the measured type of doping in 24 of 26 cases, and the site, shape or spin in 10 of 14, some of them measured on thicker crystals, and two hosts' ionisation energies missed by 3% on average. Before doubtful measurements were set aside those were 25 of 29, 10 of 15 and, for three hosts, 6%. No formation energy was checked against a measurement. In r²SCAN+rVV10, and mostly in Mo and W dichalcogenides, a cell about twice as large moved formation energies and levels by 0.02 eV on average (under 1% of the mean energy or gap), though a shallow carrier's can move by 0.2. In that functional VASP repeated 49 formation energies to 0.02 eV on average (0.7% of their mean size), and 99 levels to under 0.01 eV (0.3% of the gap). In 59 cases from across this kind, a search with three times the starts found an HSE06 state that was over 0.1 eV lower (4% of a typical gap) at 10 of 195 charges, by up to 0.85 eV, though at none in a Mo or W dichalcogenide.", "definitions": "A defect counts as named while its guests stay near their sites and no other atom leaves its own by most of a bond. Other defects of the same atoms, such as swaps, weren't searched in full. Charge transition levels are thermodynamic, between the lowest shapes and spins found at each charge, and include the weakly screened energy of charging a sheet in vacuum. Of the band gaps, only the screened hybrid's and G₀W₀'s have that energy too, so a level just beyond another method's edge (a negative depth) can be inside a free sheet's gap. The screened hybrid's depths can be a few tenths of an eV too large, as its gap is mostly wider than G₀W₀'s and lacks spin–orbit coupling. A substrate or a dielectric would narrow the gap, and make donors and acceptors shallower. A carrier spreads over the cell if its mean weight on the outer half of the atoms is over 60% of that on all. A charge that is only such a carrier isn't counted, and a method that doesn't hold a charge has no value for its levels. A defect that is positive at mid-gap acts as a donor, and one that is negative as an acceptor, while a neutral one may still be a deep trap. There two charges are given where a level lies within 0.1 eV, and a neutral defect's spread carrier counts as given up. The screening length is 2π times the in-plane polarisability. One-electron levels are Kohn–Sham eigenvalues above that method's valence band, aligned by the far atoms with no charge correction. They're among the ten bands on either side of the last filled one, less those that spread over the cell. Without spin or spin–orbit coupling each holds two electrons. HSE06's solid reservoirs have r²SCAN+rVV10's cells, which are scaled to its own minimum unless they hold layers, chains or molecules. In a limit that is rich in one of the host's elements, the monolayer sets the other's, and no further compound is considered. A method in which the monolayer is unstable against its elements has no such limits. Heights count from the bent sheet, and nearest atoms are in Å from the defect's middle, with z along the normal. Moments are Hirshfeld's. A small v is a vacancy.", "notes": ["The bottom of this sheet's conduction band is a weakly bound state near the vacuum level, so depths from it are less sure.", "Cl_N(+2) bends or strains the whole cell, so its energy depends on the cell's size.", "Cl_N(+1) is counted, in r²SCAN+rVV10 and the runs that start from it, with another shape. There: One Cl lies 1.79 Å along the normal and 0.25 Å sideways from a site of N, with 1 B at 1.86 Å. From it, that site's other neighbours are 2 B at 2.60 Å. The sheet bends by 0.5 Å across the cell.", "At the charge -2 an atom drifted away from the sheet in at least one method, so the levels and the stable charges leave it out.", "In HSE06 the charge +1 is stable over less than 0.15 eV, which is within the method's error."], "host_values": {"lattice_constants_Å": {"HSE06": [2.495], "r²SCAN+rVV10": [2.499], "rev-vdW-DF2": [2.509]}, "bonds_in_HSE06_Å": {"B–N": [1.44]}, "band_gap_eV": {"HSE06": 5.67, "screened hybrid": 7.72, "r²SCAN+rVV10": 5.21, "rev-vdW-DF2": 4.36, "r²SCAN+rVV10 with spin–orbit coupling": 5.21, "G₀W₀ from r²SCAN, on HSE06's structure": 7.34}, "valence_band_from_the_vacuum_eV": {"HSE06": -6.57, "screened hybrid": -7.85, "r²SCAN+rVV10": -6.04, "rev-vdW-DF2": -5.97, "r²SCAN+rVV10 with spin–orbit coupling": -6.04}, "static_screening_length_in_r²SCAN+rVV10_Å": 8.6, "formation_energy_eV_per_formula_unit": {"HSE06": -2.67, "r²SCAN+rVV10": -2.69, "rev-vdW-DF2": -2.55}}, "formation_energy_when_neutral_eV": {"caution": "Some of these results are doubtful; see the notes after them.", "from Cl₂ gas and N₂ gas": {"HSE06": 4.73, "r²SCAN+rVV10": 4.6, "rev-vdW-DF2": 4.46, "r²SCAN+rVV10 in the large cell": 4.58}, "on the two limits": "They are lower bounds, since a guest's own compounds with the host's elements may form first, which can raise them by several eV.", "B-rich, with Cl from Cl₂ gas": {"HSE06": 2.06, "r²SCAN+rVV10": 1.91, "rev-vdW-DF2": 1.91}, "N-rich, with Cl from Cl₂ gas": {"HSE06": 4.73, "r²SCAN+rVV10": 4.6, "rev-vdW-DF2": 4.46}, "notes_on_the_results": {"caution": ["The defect bends or strains the whole cell, so its energies depend on the cell's size, and a substrate would change them."]}}, "charge_with_the_Fermi_level_at_mid_gap": {"HSE06": "0", "screened hybrid": "0", "r²SCAN+rVV10": "0", "rev-vdW-DF2": "0"}, "charges_stable_within_the_gap": {"HSE06": [1, 0, -1], "screened hybrid": [2, 1, 0, -1]}, "charge_transition_levels": [{"transition": "(+2/+1)", "caution": "Some of these results are doubtful; see the notes after them.", "from_the_vacuum_eV": {"HSE06": -6.76, "screened hybrid": -6.91, "r²SCAN+rVV10": -6.8, "rev-vdW-DF2": -6.86, "r²SCAN+rVV10 with spin–orbit coupling": -6.8, "r²SCAN+rVV10 in the large cell": -6.81}, "above_the_valence_band_eV": {"HSE06": -0.19, "screened hybrid": 0.94, "r²SCAN+rVV10": -0.76, "rev-vdW-DF2": -0.89, "r²SCAN+rVV10 with spin–orbit coupling": -0.76, "r²SCAN+rVV10 in the large cell": -0.77}, "below_the_conduction_band_eV": {"HSE06": 5.86, "screened hybrid": 6.78, "r²SCAN+rVV10": 5.96, "rev-vdW-DF2": 5.25, "r²SCAN+rVV10 with spin–orbit coupling": 5.96, "r²SCAN+rVV10 in the large cell": 5.97}, "notes_on_the_results": {"caution": ["At the charge +1, r²SCAN+rVV10 has another shape or spin than HSE06, and rev-vdW-DF2 starts from that."]}}, {"transition": "(+1/0)", "caution": "Some of these results are doubtful; see the notes after them.", "from_the_vacuum_eV": {"HSE06": -6.47, "screened hybrid": -6.41, "r²SCAN+rVV10": -6.3, "rev-vdW-DF2": -6.52, "r²SCAN+rVV10 with spin–orbit coupling": -6.3, "r²SCAN+rVV10 in the large cell": -6.32}, "above_the_valence_band_eV": {"HSE06": 0.09, "screened hybrid": 1.43, "r²SCAN+rVV10": -0.26, "rev-vdW-DF2": -0.55, "r²SCAN+rVV10 with spin–orbit coupling": -0.26, "r²SCAN+rVV10 in the large cell": -0.28}, "below_the_conduction_band_eV": {"HSE06": 5.57, "screened hybrid": 6.29, "r²SCAN+rVV10": 5.47, "rev-vdW-DF2": 4.91, "r²SCAN+rVV10 with spin–orbit coupling": 5.47, "r²SCAN+rVV10 in the large cell": 5.49}, "notes_on_the_results": {"caution": ["At the charge +1, r²SCAN+rVV10 has another shape or spin than HSE06, and rev-vdW-DF2 starts from that."]}}, {"transition": "(0/-1)", "from_the_vacuum_eV": {"HSE06": -1.16, "screened hybrid": -1.15, "r²SCAN+rVV10": -1.26, "rev-vdW-DF2": -1.52, "r²SCAN+rVV10 with spin–orbit coupling": -1.26, "r²SCAN+rVV10 in the large cell": -1.27}, "above_the_valence_band_eV": {"HSE06": 5.41, "screened hybrid": 6.69, "r²SCAN+rVV10": 4.78, "rev-vdW-DF2": 4.45, "r²SCAN+rVV10 with spin–orbit coupling": 4.78, "r²SCAN+rVV10 in the large cell": 4.77}, "below_the_conduction_band_eV": {"HSE06": 0.26, "screened hybrid": 1.03, "r²SCAN+rVV10": 0.42, "rev-vdW-DF2": -0.09, "r²SCAN+rVV10 with spin–orbit coupling": 0.42, "r²SCAN+rVV10 in the large cell": 0.43}}], "agreement_of_the_methods": "HSE06, r²SCAN+rVV10 and rev-vdW-DF2 agree on the sign of the formation energy from the elements, and span 0.27 eV, or 6% of the largest. HSE06, screened hybrid, r²SCAN+rVV10 and rev-vdW-DF2 agree on its charge at mid-gap. From the vacuum, the 4 functionals' (+2/+1) levels span 0.15 eV, or 3% of HSE06's gap. From the vacuum, the 4 functionals' (+1/0) levels span 0.22 eV, or 4% of HSE06's gap. From the vacuum, the 4 functionals' (0/-1) levels span 0.37 eV, or 7% of HSE06's gap.", "states": [{"charge": 2, "method": "HSE06", "net_spin_μB": 0, "structure": "One Cl lies 1.11 Å along the normal from a site of N, with 3 B at 1.98 Å. The sheet bends by 0.8 Å across the cell.", "Bader_charges_e": ["Cl -0.66"], "one_electron_levels_in_the_gap_eV": {"HSE06": ["3.04: empty, 69% on B, 21% on N, 9% on Cl", "3.86 (×2): empty, 59% on B, 25% on Cl, 16% on N", "4.38: empty, 56% on B, 25% on N, 18% on Cl", "4.55 (×2): empty, 63% on B, 24% on N, 14% on Cl", "5.43: empty, 75% on B, 25% on N", "5.52 (×3): empty, 66% on B, 29% on N"], "r²SCAN+rVV10 with spin–orbit coupling": ["2.31 (×2): empty", "3.08 (×4): empty", "3.74 (×2): empty", "3.80 (×4): empty", "4.68 (×2): empty", "4.74 (×4): empty", "4.85 (×2): empty"]}, "charge_correction_eV": 3.6, "nearest_atoms": ["Cl 0.00 0.00 1.79", "B 1.50 0.87 0.84", "B 0.00 -1.74 0.84", "B -1.50 0.87 0.84", "N 2.54 0.00 0.64", "N -1.27 2.21 0.64", "N 1.28 -2.20 0.64", "N 1.27 2.21 0.64", "N -2.55 0.00 0.64", "N -1.28 -2.20 0.64", "B 2.54 -1.47 0.57", "B 0.00 2.93 0.58", "B -2.54 -1.47 0.58"]}, {"charge": 1, "method": "HSE06", "net_spin_μB": 1, "structure": "One Cl lies 1.57 Å along the normal and 0.16 Å sideways from a site of N, with 2 B at 1.96 Å. From it, that site's other neighbours are 1 B at 2.63 Å. The sheet bends by 0.4 Å across the cell.", "largest_moments_μB": ["B 0.49", "Cl 0.12", "B 0.07", "B 0.06", "N 0.05", "N 0.05"], "Bader_charges_e": ["Cl -0.70"], "one_electron_levels_in_the_gap_eV": {"HSE06": ["0.53: up, filled, 67% on B, 21% on N, 12% on Cl", "4.44: up, empty, 76% on B, 19% on N, 6% on Cl", "4.74: up, empty, 66% on B, 19% on Cl, 15% on N", "5.13: up, empty, 73% on B, 22% on N, 6% on Cl", "5.44: up, empty, 56% on B, 25% on N, 19% on Cl", "5.62: up, empty, 68% on B, 21% on N, 10% on Cl", "3.11: down, empty, 70% on B, 17% on N, 13% on Cl", "4.95: down, empty, 65% on B, 21% on Cl, 14% on N", "5.03: down, empty, 70% on B, 22% on N, 8% on Cl", "5.46: down, empty, 72% on B, 24% on N", "5.64: down, empty, 69% on B, 21% on N, 10% on Cl"], "r²SCAN+rVV10 with spin–orbit coupling": ["1.70: empty", "3.29: empty", "3.69: empty", "3.86: empty", "4.51: empty", "4.64: empty", "4.75 (×2): empty", "4.94: empty", "5.04 (×2): empty", "5.11 (×2): empty"]}, "charge_correction_eV": 0.89, "nearest_atoms": ["Cl 0.00 0.08 1.88", "B 0.00 -1.60 -0.14", "B -1.38 0.72 0.65", "B 1.38 0.72 0.65", "N 1.26 -2.23 -0.03", "N -1.25 -2.23 -0.04", "N -2.50 -0.09 0.40", "N 2.50 -0.09 0.40", "N -1.25 2.10 0.43", "N 1.25 2.10 0.43", "B -2.50 -1.53 0.16", "B 2.50 -1.53 0.17", "B 0.00 2.83 0.39"], "next_states_found": [{"higher_by_eV": {"HSE06": 0.02}, "net_spin_μB": 1, "structure": "One Cl lies 1.79 Å along the normal and 0.26 Å sideways from a site of N, with 1 B at 1.85 Å. From it, that site's other neighbours are 2 B at 2.60 Å. The sheet bends by 0.5 Å across the cell."}]}, {"charge": 0, "method": "HSE06", "net_spin_μB": 0, "structure": "One Cl lies 2.21 Å along the normal and 0.71 Å sideways from a site of N, with 1 B at 1.81 Å. From it, that site's other neighbours are 2 B at 3.11 Å. Around a taken site of N, B–B has closed from 2.50 to 2.08 Å. The sheet bends by 0.6 Å across the cell.", "Bader_charges_e": ["Cl -0.75"], "one_electron_levels_in_the_gap_eV": {"HSE06": ["5.03: empty, 78% on B, 18% on N"], "r²SCAN+rVV10 with spin–orbit coupling": ["4.25 (×2): empty", "5.01 (×2): empty"]}, "nearest_atoms": ["Cl 0.00 -0.36 2.59", "B -1.04 1.11 0.05", "B 1.04 1.11 0.05", "B 0.00 -1.31 1.05", "N 2.33 0.36 0.13", "N -2.33 0.36 0.13", "N -1.21 2.53 -0.03", "N 1.21 2.53 -0.04", "N 1.24 -1.85 0.57", "N -1.24 -1.85 0.57", "B 2.42 -1.09 0.31", "B -2.42 -1.09 0.31", "B 0.00 3.29 -0.06"]}, {"charge": -1, "method": "HSE06", "net_spin_μB": 1, "structure": "One Cl lies 2.41 Å along the normal and 1.03 Å sideways from a site of N, with 1 B at 1.85 Å. From it, that site's other neighbours are 2 B at 3.43 Å. Of the host's atoms, these have drawn together: B–B from 2.50 to 1.92 Å. The sheet bends by 0.5 Å across the cell.", "largest_moments_μB": ["B 0.25", "B 0.25", "B 0.12", "Cl 0.07"], "Bader_charges_e": ["Cl -0.78"], "one_electron_levels_in_the_gap_eV": {"HSE06": ["0.05: up, filled, 75% on N, 18% on B, 8% on Cl", "0.08: up, filled, 75% on N, 14% on B, 11% on Cl", "0.24: up, filled, 78% on N, 15% on B, 7% on Cl", "0.50: up, filled, 82% on N, 15% on B", "4.27: up, filled, 74% on B, 19% on N, 7% on Cl", "0.03: down, filled, 46% on B, 43% on N, 12% on Cl", "0.08: down, filled, 76% on N, 17% on B, 7% on Cl", "0.13: down, filled, 67% on N, 19% on B, 14% on Cl", "0.28: down, filled, 72% on N, 22% on B, 6% on Cl", "0.53: down, filled, 82% on N, 15% on B"], "r²SCAN+rVV10 with spin–orbit coupling": ["0.04: filled", "0.10 (×2): filled", "0.12: filled", "0.16: filled", "0.28: filled", "0.31: filled", "0.54 (×2): filled", "3.85: filled", "5.01: empty"]}, "charge_correction_eV": 0.97, "nearest_atoms": ["Cl 0.45 0.26 2.76", "B -0.58 -1.44 -0.04", "B -1.54 0.22 -0.04", "B 0.88 0.51 0.98", "N -1.60 1.76 -0.03", "N 0.72 -2.26 -0.03", "N -2.92 -0.30 0.10", "N -1.72 -2.38 0.10", "N 2.05 -0.24 0.50", "N 0.81 1.90 0.50", "B 2.00 -1.64 0.18", "B -0.42 2.55 0.18", "B -2.98 -1.72 0.12"]}], "run_times": ["r²SCAN+rVV10 single point in our DFT code (50 atoms): 9 s on 4 vCPUs (AMD EPYC).", "r²SCAN+rVV10 rough relaxations of the search, up to eight in turn, in our DFT code, 16 runs (50 atoms): 56 to 1,700 s each on 4 vCPUs (AMD EPYC, Intel Xeon).", "relaxations with a learned potential, and not DFT (50 atoms): 10 s on one shared H100.", "relaxations with the learned potential PET-MAD, and not DFT (50 atoms): 132 s on 16 vCPUs (AMD EPYC).", "r²SCAN+rVV10 single point in our DFT code, 6 runs (162 atoms): 28 to 68 s each on 16 vCPUs (AMD EPYC).", "r²SCAN+rVV10 relaxation in our DFT code, 7 runs (162 atoms): 85 to 1,190 s each on 16 vCPUs (AMD EPYC, Intel Xeon).", "HSE06 single point in our DFT code (162 atoms): 16 s on one H200.", "HSE06 relaxation in our DFT code, 12 runs (162 atoms): 14 to 52 s each on one H200.", "HSE06 search for a lower electronic state in our DFT code, 5 runs (162 atoms): 545 to 2,119 s each on 16 vCPUs (AMD EPYC).", "r²SCAN+rVV10 search for a lower electronic state in our DFT code, 5 runs (162 atoms): 66 to 154 s each on 16 vCPUs (AMD EPYC).", "screened hybrid single point in our DFT code (162 atoms): 33 s on one H200.", "screened hybrid single point with a search for a lower electronic state in our DFT code, 3 runs (162 atoms): 658 to 1,518 s each on 16 vCPUs (AMD EPYC).", "rev-vdW-DF2 single point in our DFT code (162 atoms): 27 s on 16 vCPUs (AMD EPYC).", "rev-vdW-DF2 relaxation with a search for a lower electronic state in our DFT code, 4 runs (162 atoms): 108 to 189 s each on 16 vCPUs (AMD EPYC).", "r²SCAN+rVV10 spin–orbit single point in our DFT code (162 atoms): 14 s on one H200.", "r²SCAN+rVV10 spin–orbit single point with a search for a lower electronic state in our DFT code, 4 runs (162 atoms): 49 to 232 s each on 32 vCPUs (AMD EPYC).", "r²SCAN+rVV10 single point in our DFT code (288 atoms): 11 s on one H200.", "r²SCAN+rVV10 relaxation in our DFT code, 4 runs (288 atoms): 89 to 486 s each on 32 vCPUs (AMD EPYC).", "screened hybrid single point with a search for a lower electronic state in our DFT code, in which at least one calculation stopped for want of memory (162 atoms): 1,642 s on 16 vCPUs (AMD EPYC).", "screened hybrid single point with a search for a lower electronic state in our DFT code (162 atoms): 96 s on one H200."]}